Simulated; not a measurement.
{"formula": "Ti5Al11", "space_group": "P4mm", "property": "electric field gradients and quadrupole couplings", "method": {"name": "r²SCAN", "program": "dft", "known_error": "In our tests on 74 crystals, 83 quadrupole couplings of various elements lay typically 10% from the measured ones, and within 25% four times in five, though small ones can be far off."}, "notes": ["The gradients are for atoms at rest. Vzz is the tensor's principal value of largest size. A coupling is the size of eQVzz/h, for the isotope's tabulated quadrupole moment Q (Stone, IAEA, INDC(NDS)-0833, 2021). A site's number counts its element's sites in the structure's order."], "structure": {"cell": {"a": 3.906, "c": 16.433}, "sites": [["Ti", "1a", 0, 0, 0], ["Ti", "1a", 0, 0, 0.2397], ["Ti", "1a", 0, 0, 0.4833], ["Ti", "1b", 0.5, 0.5, 0.4965], ["Ti", "1b", 0.5, 0.5, 0.7376], ["Al", "1a", 0, 0, 0.7412], ["Al", "1b", 0.5, 0.5, 0.2422], ["Al", "1b", 0.5, 0.5, 0.9923], ["Al", "2c", 0.5, 0, 0.1181], ["Al", "2c", 0.5, 0, 0.3662], ["Al", "2c", 0.5, 0, 0.6148], ["Al", "2c", 0.5, 0, 0.8677]], "relaxed_in": "r²SCAN", "starting_structure": "a calculated one from the Materials Project"}, "values": {"sites": {"Ti1": {"Vzz_1e21_V_per_m2": -1.49, "asymmetry": 0.0, "isotope": "49Ti", "quadrupole_coupling_size_MHz": 8.87, "highest_NQR_line_MHz": 1.9}, "Ti2": {"Vzz_1e21_V_per_m2": 0.21, "asymmetry": 0.0, "isotope": "49Ti", "quadrupole_coupling_size_MHz": 1.25, "highest_NQR_line_MHz": 0.267}, "Ti3": {"Vzz_1e21_V_per_m2": 2.53, "asymmetry": 0.0, "isotope": "49Ti", "quadrupole_coupling_size_MHz": 15.1, "highest_NQR_line_MHz": 3.24}, "Ti4": {"Vzz_1e21_V_per_m2": 2.62, "asymmetry": 0.0, "isotope": "49Ti", "quadrupole_coupling_size_MHz": 15.6, "highest_NQR_line_MHz": 3.35}, "Ti5": {"Vzz_1e21_V_per_m2": -1.69, "asymmetry": 0.0, "isotope": "49Ti", "quadrupole_coupling_size_MHz": 10.1, "highest_NQR_line_MHz": 2.17}, "Al1": {"Vzz_1e21_V_per_m2": 2.87, "asymmetry": 0.0, "Vzz_axis": "along c", "isotope": "27Al", "quadrupole_coupling_size_MHz": 10.2, "highest_NQR_line_MHz": 3.06}, "Al2": {"Vzz_1e21_V_per_m2": 2.2, "asymmetry": 0.0, "Vzz_axis": "along c", "isotope": "27Al", "quadrupole_coupling_size_MHz": 7.8, "highest_NQR_line_MHz": 2.34}, "Al3": {"Vzz_1e21_V_per_m2": 2.62, "asymmetry": 0.0, "Vzz_axis": "along c", "isotope": "27Al", "quadrupole_coupling_size_MHz": 9.3, "highest_NQR_line_MHz": 2.79}, "Al4": {"Vzz_1e21_V_per_m2": 2.15, "asymmetry": 0.01, "Vzz_axis": "at right angles to c", "isotope": "27Al", "quadrupole_coupling_size_MHz": 7.61, "highest_NQR_line_MHz": 2.28}, "Al5": {"Vzz_1e21_V_per_m2": 1.46, "asymmetry": 0.71, "Vzz_axis": "at right angles to c", "isotope": "27Al", "quadrupole_coupling_size_MHz": 5.18, "highest_NQR_line_MHz": 1.44}, "Al6": {"Vzz_1e21_V_per_m2": 1.73, "asymmetry": 0.71, "Vzz_axis": "at right angles to c", "isotope": "27Al", "quadrupole_coupling_size_MHz": 6.12, "highest_NQR_line_MHz": 1.7}, "Al7": {"Vzz_1e21_V_per_m2": -0.9, "asymmetry": 0.15, "Vzz_axis": "along c", "isotope": "27Al", "quadrupole_coupling_size_MHz": 3.19, "highest_NQR_line_MHz": 0.954}}}, "ground_state": {"method": "r²SCAN", "program": "dft", "energy_above_hull_meV_per_atom": 17, "magnetic_order": "none"}, "notes_on_the_results": {"notes": ["By Löwdin's projections, Al1's p orbital along the axis of Vzz holds 0.60 electrons, and the two across it 0.79 each on average; Al2's p orbital along the axis of Vzz holds 0.65 electrons, and the two across it 0.80 each on average; Al3's p orbital along the axis of Vzz holds 0.61 electrons, and the two across it 0.79 each on average. These counts move charge from anions to cations, so they compare only between sites with like neighbours, and to about 0.03 electron. In our tests an imbalance of under 0.2 electron followed the gradient poorly.", "At Ti1, Ti2, Ti3, Ti4 and Ti5, a coarser mesh of k-points may change the gradient by up to a quarter, or by 0.04 × 10²¹ V/m² where it is small."]}, "run_times": {"this_property": ["r²SCAN single point with electric field gradients (16 atoms, 768 k-points): 12 s on 16 vCPUs (AMD EPYC).", "r²SCAN single point with electric field gradients (16 atoms, 324 k-points): 19 s on 4 vCPUs (AMD EPYC).", "r²SCAN single point (16 atoms, 324 k-points): 24 s on 4 vCPUs (AMD EPYC).", "Together these used 6.1 vCPU-minutes."]}}